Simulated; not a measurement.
{"formula": "C5H6BrNO4S", "space_group": "P2_1/c", "property": "effective masses", "method": {"name": "r²SCAN+rVV10 without spin–orbit coupling or phonons, as the bare bands' conductivity masses, averaged over each edge's carriers at 300 K", "program": "The DFT code and BoltzTraP2 26.3.1"}, "notes": ["A carrier's mass is the harmonic mean over directions.", "The distance to the next band is the least at one k-point, among the states within 0.1 eV of the edge.", "A density-of-states mass gives the effective density of states at 300 K, and can lie under the conductivity mass where a band isn't parabolic.", "Values are capped at 50 mₑ. A heavier mass is only rough, and the interpolation's noise can make it far too light.", "Coordinates of k are in the reciprocal axes of the conventional cell.", "The remaining notes are on the crystal's structure and ground state.", "In a crystal of molecules, the gap in r²SCAN+rVV10 was typically 35 to 45% narrower than by G₀W₀ in our tests."], "caution": "Some of these results are doubtful; see the notes after them.", "structure": {"cell": {"a": 4.971, "b": 17.816, "c": 9.99, "beta": 114.61}, "sites": [["C", "4e", 0.0188, 0.1, 0.2484], ["C", "4e", 0.0279, 0.2185, 0.3842], ["C", "4e", 0.1467, 0.0281, 0.229], ["C", "4e", 0.1523, 0.1393, 0.3953], ["C", "4e", 0.2059, 0.6376, 0.3528], ["H", "4e", 0.008, 0.0015, 0.1249], ["H", "4e", 0.0419, 0.7323, 0.0288], ["H", "4e", 0.1771, 0.5108, 0.8188], ["H", "4e", 0.1878, 0.2409, 0.8801], ["H", "4e", 0.3666, 0.0385, 0.2324], ["H", "4e", 0.3927, 0.1398, 0.4421], ["O", "4e", 0.1781, 0.5733, 0.0335], ["O", "4e", 0.2529, 0.7152, 0.8774], ["O", "4e", 0.2729, 0.0865, 0.6291], ["O", "4e", 0.4371, 0.2185, 0.2233], ["N", "4e", 0.0764, 0.0953, 0.5069], ["S", "4e", 0.2853, 0.7236, 0.2903], ["Br", "4e", 0.4315, 0.6124, 0.5492]], "relaxed_in": "r²SCAN+rVV10", "starting_structure": "a measured one from the Crystallography Open Database"}, "values": {"electron_mass_mₑ": 12, "electron_masses_by_direction_mₑ": {"at 25° from the normal to the bc plane": 6.7, "at 4° from [10−1]": 10, "along b": "over 50"}, "electron_density_of_states_mass_mₑ": 9.1, "effective_density_of_conduction_states_at_300_K_per_cm3": 6.9e+20, "conduction_bottom_at": "zone-boundary point k = (0.5, 0, −0.5)", "distance_to_the_next_conduction_band_eV": 0.0, "hole_mass_mₑ": 12, "hole_masses_by_direction_mₑ": {"normal to the bc plane": 7.3, "along b": 14, "along c": 19}, "hole_density_of_states_mass_mₑ": 9.8, "effective_density_of_valence_states_at_300_K_per_cm3": 7.7e+20, "valence_top_at": "near k = (0.47, 0.05, −0.15)", "distance_to_the_next_valence_band_eV": 0.0}, "ground_state": {"method": "r²SCAN+rVV10", "program": "dft", "energy_above_hull_meV_per_atom": 467, "magnetic_order": "none"}, "notes_on_the_results": {"notes": ["Electrons, whose edge lies at the zone-boundary point k = (0.5, 0, −0.5): 6.68 mₑ at 25° from the normal to the bc plane, 10.2 at 4° from [10−1] and 350 along b, with a harmonic mean of 12.0. Their density-of-states mass, with all bands and valleys, is 9.14 mₑ. Two bands meet at the edge, to within 5 meV.", "A check of the slopes at some points suggests that the interpolation makes the holes about 11% too heavy.", "The remaining notes are on the crystal's structure and ground state.", "Its volume ends 5% smaller than in the measured structure from which it began. The calculation leaves out thermal and zero-point expansion."], "on_the_method": {"known_error": "We have no test on crystals of molecules or on bands as narrow as its electrons' and holes', whose masses depend strongly on the functional, and whose real carriers often hop as small polarons."}}, "run_times": {"this_property": ["r²SCAN+rVV10 single point with band energies, 6 runs (72 atoms, 12 k-points): from 13 s (bands at 2 k-points) to 2.2 min (bands at 320 k-points) on 16 vCPUs, summing to 6.3 min.", "BoltzTraP2, band interpolation and Boltzmann transport (72 atoms, 8 bands, 243 irreducible k-points): 3 s on 4 vCPUs (Intel Xeon).", "Together these used 1.7 vCPU-hours."]}}